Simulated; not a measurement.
{"formula": "Sr2YRuO6", "space_group": "P2_1/c", "property": "electric field gradients and quadrupole couplings", "method": {"name": "r²SCAN", "program": "dft", "known_error": "In our tests on 74 crystals, none a known magnet or with a U, 83 quadrupole couplings lay typically 10% from the measured ones, but small ones can be far off, and in four salts with nearly degenerate d orbitals Fe's Mössbauer splittings were mostly 1.6 to 3 times too large."}, "notes": ["The gradients are for atoms at rest. Vzz is the tensor's principal value of largest size. A coupling is the size of eQVzz/h, for the isotope's tabulated quadrupole moment Q (Stone, IAEA, INDC(NDS)-0833, 2021). A site's number counts its element's sites in the structure's order.", "The gradients are those of the magnetic state, whose order, uneven filling of the orbitals or slight distortion can give a site a gradient or an asymmetry that the structure's symmetry forbids. Where it makes a site's atoms differ, the largest is given. An NQR line leaves out the hyperfine field of that order, which would split it.", "The remaining notes are on the crystal's structure and ground state.", "r²SCAN can choose the wrong magnetic order, or give one to a crystal that really has none."], "caution": "Some of these results are doubtful; see the notes after them.", "values": {"sites": {"Sr": {"Vzz_1e21_V_per_m2": -4.33, "asymmetry": 0.46, "isotope": "87Sr", "quadrupole_coupling_size_MHz": 31.9, "highest_NQR_line_MHz": 5.23}, "Y": {"Vzz_1e21_V_per_m2": 0.93, "asymmetry": 0.52}, "Ru": {"Vzz_1e21_V_per_m2": 0.5, "asymmetry": 0.94, "isotope": "101Ru", "quadrupole_coupling_size_MHz": 5.56, "highest_NQR_line_MHz": 1.49}, "O1": {"Vzz_1e21_V_per_m2": 5.6, "asymmetry": 0.2, "Vzz_axis": "towards a neighbouring Ru", "isotope": "17O", "quadrupole_coupling_size_MHz": 3.46, "highest_NQR_line_MHz": 1.03}, "O2": {"Vzz_1e21_V_per_m2": 5.47, "asymmetry": 0.28, "Vzz_axis": "towards a neighbouring Ru", "isotope": "17O", "quadrupole_coupling_size_MHz": 3.39, "highest_NQR_line_MHz": 1.0}, "O3": {"Vzz_1e21_V_per_m2": 5.64, "asymmetry": 0.3, "Vzz_axis": "towards a neighbouring Ru", "isotope": "17O", "quadrupole_coupling_size_MHz": 3.49, "highest_NQR_line_MHz": 1.03}}}, "structure": {"cell": {"a": 5.767, "b": 5.808, "c": 9.97, "beta": 124.98}, "sites": [["Sr", "4e", 0.2584, 0.0339, 0.7507], ["Y", "2a", 0, 0, 0], ["Ru", "2d", 0.5, 0, 0.5], ["O", "4e", 0.1944, 0.0176, 0.2667], ["O", "4e", 0.2694, 0.6998, 0.0375], ["O", "4e", 0.3425, 0.2302, 0.0394]], "relaxed_in": "r²SCAN", "starting_structure": "a calculated one from the Materials Project"}, "ground_state": {"method": "r²SCAN", "program": "dft", "energy_above_hull_meV_per_atom": 0, "magnetic_order": "antiferromagnetic"}, "notes_on_the_results": {"notes": ["By Löwdin's projections, O1's p orbital along the axis of Vzz holds 1.55 electrons, and the two across it 1.70 each on average; O2's p orbital along the axis of Vzz holds 1.55 electrons, and the two across it 1.70 each on average; O3's p orbital along the axis of Vzz holds 1.55 electrons, and the two across it 1.70 each on average. These counts move charge from anions to cations, so they compare only between sites with like neighbours, and to about 0.03 electron. So small an imbalance says little about the gradient.", "Where the asymmetry is near 1, Vzz's sign and axis say little.", "The remaining notes are on the crystal's structure and ground state.", "Without a U, the gap in r²SCAN of a compound with moments on an open d shell can be several times too narrow.", "The ground state leaves out spin–orbit coupling, which is strong on Ru, and can change or remove the moments, and with them the order and any gap."]}, "run_times": {"this_property": ["r²SCAN single point with electric field gradients (20 atoms, 150 k-points, spin-polarised): 45 s on 16 vCPUs (AMD EPYC).", "r²SCAN single point (20 atoms, 150 k-points, spin-polarised): 40 s on 16 vCPUs (AMD EPYC).", "Together these used 23 vCPU-minutes."]}}